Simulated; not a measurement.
{"formula": "C11H8O3", "space_group": "P-1", "property": "effective masses", "method": {"name": "r²SCAN+rVV10 without spin–orbit coupling or phonons, as the bare bands' conductivity masses, averaged over each edge's carriers at 300 K", "program": "The DFT code and BoltzTraP2 26.3.1"}, "notes": ["A carrier's mass is the harmonic mean over directions.", "The distance to the next band is the least at one k-point, among the states within 0.1 eV of the edge.", "A density-of-states mass gives the effective density of states at 300 K, and can lie under the conductivity mass where a band isn't parabolic.", "Values are capped at 50 mₑ. A heavier mass is only rough, and the interpolation's noise can make it far too light.", "Coordinates of k are in the reciprocal axes of the conventional cell.", "The remaining notes are on the crystal's structure and ground state.", "In a crystal of molecules, the gap in r²SCAN+rVV10 was typically 35 to 45% narrower than by G₀W₀ in our tests."], "values": {"electron_mass_mₑ": 3.9, "electron_masses_by_direction_mₑ": {"at 10° from [011]": 2.5, "at 26° from the normal to the ac plane": 3.4, "at 4° from a": 13}, "electron_density_of_states_mass_mₑ": 5.3, "effective_density_of_conduction_states_at_300_K_per_cm3": 3.1e+20, "conduction_bottom_at": "near k = (0.26, 0.43, 0.05)", "distance_to_the_next_conduction_band_eV": 0.03, "hole_mass_mₑ": 36, "hole_masses_by_direction_mₑ": {"at 9° from [10−1]": 20, "at 30° from the normal to the bc plane": 36, "at 16° from b": "over 50"}, "hole_density_of_states_mass_mₑ": 18, "effective_density_of_valence_states_at_300_K_per_cm3": 1.9e+21, "valence_top_at": "zone-boundary point k = (0.5, 0, 0)", "distance_to_the_next_valence_band_eV": 0.02}, "structure": {"cell": {"a": 6.612, "b": 6.738, "c": 10.07, "alpha": 72.6, "beta": 85.02, "gamma": 68.63}, "sites": [["C", "2i", 0.0205, 0.1905, 0.3445], ["C", "2i", 0.0656, 0.7439, 0.9341], ["C", "2i", 0.0733, 0.2989, 0.6844], ["C", "2i", 0.0872, 0.2664, 0.8342], ["C", "2i", 0.1048, 0.7159, 0.0811], ["C", "2i", 0.1445, 0.2039, 0.1141], ["C", "2i", 0.1903, 0.1672, 0.253], ["C", "2i", 0.1946, 0.7518, 0.6998], ["C", "2i", 0.234, 0.7217, 0.8389], ["C", "2i", 0.2825, 0.2246, 0.8919], ["C", "2i", 0.3756, 0.724, 0.5989], ["H", "2i", 0.055, 0.17, 0.452], ["H", "2i", 0.093, 0.6511, 0.357], ["H", "2i", 0.3559, 0.1242, 0.287], ["H", "2i", 0.4028, 0.8811, 0.5528], ["H", "2i", 0.3976, 0.6754, 0.8781], ["H", "2i", 0.339, 0.6731, 0.5135], ["H", "2i", 0.4284, 0.2174, 0.8327], ["H", "2i", 0.473, 0.3996, 0.3496], ["O", "2i", 0.2292, 0.2744, 0.6085], ["O", "2i", 0.285, 0.6822, 0.1273], ["O", "2i", 0.3165, 0.1901, 0.0259]], "relaxed_in": "r²SCAN+rVV10", "starting_structure": "a measured one from the Crystallography Open Database"}, "ground_state": {"method": "r²SCAN+rVV10", "program": "dft", "energy_above_hull_meV_per_atom": 250, "magnetic_order": "none"}, "notes_on_the_results": {"notes": ["Holes, whose edge lies at the zone-boundary point k = (0.5, 0, 0): 20.4 mₑ at 9° from [10−1], 36.2 at 30° from the normal to the bc plane and 160 at 16° from b, with a harmonic mean of 36.2. Their density-of-states mass, with all bands and valleys, is 17.6 mₑ. At the edge's own wavevector, the next band lies 0.15 eV lower. Among the states within 0.1 eV of the edge, that vertical distance falls to about 0.02 eV.", "The remaining notes are on the crystal's structure and ground state.", "Its volume ends 9% smaller than in the measured structure from which it began. The calculation leaves out thermal and zero-point expansion."], "on_the_method": {"known_error": "We have no test on crystals of molecules or on bands as narrow as its electrons' and holes', whose masses depend strongly on the functional, and whose real carriers often hop as small polarons."}}, "run_times": {"this_property": ["r²SCAN+rVV10 single point with band energies, 6 runs (44 atoms, 24 k-points): from 11 s (bands at 1 k-point) to 39 s (bands at 320 k-points) on 16 vCPUs (Intel Xeon), summing to 2.5 min.", "BoltzTraP2, band interpolation and Boltzmann transport (44 atoms, 7 bands, 350 irreducible k-points): 7 s on 4 vCPUs (AMD EPYC).", "Together these used 40 vCPU-minutes."]}}